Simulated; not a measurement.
{"formula": "Te2SeO7", "space_group": "Pmn2_1", "property": "point defect", "of": {"defect": "Mn on Te's site"}, "method": {"name": "HSE06 supercell at one k-point, with the atoms held where r²SCAN+rVV10 left them after a search in PBEsol, and corrected for its size", "program": "VASP 6.6.1, with our DFT code for the band gap and the permittivities, and pydefect 0.10.1 for the correction", "known_error": "Twelve levels of V to Ni in five semiconductors, none an oxide or halide, lay 0.2 eV too near the valence band on average and up to 0.75."}, "notes": ["Charges from +3 to −3 were calculated, in a supercell of 80 atoms whose images lie 11.3 Å apart. There, at one mean-value k-point, away from Γ, VASP relaxed 40 defect structures with PBEsol, and then, with r²SCAN+rVV10, the best at each charge that the defect held. A relaxation stops, often at its first step in the second functional, once it is predicted to gain under 4 meV more in the first or 8 meV in the second, and that gain is counted. One that runs out of steps may have up to 50 meV left. The size correction (after Kumagai and Oba) uses a static permittivity of 12.2 to 15.3 by axis.", "Where Mn has a partly filled d or f shell, its levels are less sure, since its structures and spins come from semilocal functionals, and a hybrid too can misplace such a shell.", "Only the nearest neighbours are listed, so longer bonds may be left out.", "The remaining notes are on the crystal's structure and ground state.", "The gap in r²SCAN+rVV10 is typically 20 to 30% too narrow, by our tests."], "caution": "Some of these results are doubtful; see the notes after them.", "values": {"host_band_gap_eV": 4.55, "stable_charges": [1, 0, -1, -2, -3], "transition_levels": [{"charges": "+1/0", "above_valence_band_eV": 0.28, "below_conduction_band_eV": 4.27}, {"charges": "0/-1", "above_valence_band_eV": 1.37, "below_conduction_band_eV": 3.18}, {"charges": "-1/-2", "above_valence_band_eV": 3.32, "below_conduction_band_eV": 1.23}, {"charges": "-2/-3", "above_valence_band_eV": 3.91, "below_conduction_band_eV": 0.64}]}, "structure": {"cell": {"a": 8.577, "b": 7.371, "c": 4.768}, "sites": [["Te", "4b", 0.2062, 0.1709, 0], ["Se", "2a", 0, 0.4595, 0.4315], ["O", "2a", 0, 0.103, 0.1293], ["O", "2a", 0, 0.3027, 0.6792], ["O", "2a", 0, 0.6649, 0.5561], ["O", "4b", 0.1588, 0.431, 0.2363], ["O", "4b", 0.2147, 0.9165, 0.8469]], "relaxed_in": "r²SCAN+rVV10", "starting_structure": "a calculated one from the Open Quantum Materials Database"}, "ground_state": {"method": "r²SCAN+rVV10", "program": "our DFT code", "energy_above_hull_meV_per_atom": 37, "magnetic_order": "none"}, "notes_on_the_results": {"notes": ["VASP then ran HSE06 on eight of the defect's structures and on the perfect cell, with the atoms held. Those are the states that were stable in r²SCAN or might become so, with any other spin that lay lowest in PBEsol but that neither of the two could hold, and the hybrid hasn't tested any other charge. The valence-band top is the perfect cell's highest level, moved by r²SCAN's step from its k-point to the true top, and the gap of 4.5 eV is HSE06's by our DFT code. These values leave out spin–orbit coupling, which narrows the ground state's gap by 0.04 eV.", "As the Fermi level rises through the gap, the defect's charge goes from +1 to 0, then −1, then −2, then −3. (+1/0) lies 0.28 eV above the valence-band top and 4.27 eV below the conduction-band bottom. (0/−1) lies 1.37 eV above the valence-band top and 3.18 eV below the conduction-band bottom. (−1/−2) lies 3.32 eV above the valence-band top and 1.23 eV below the conduction-band bottom. (−2/−3) lies 3.91 eV above the valence-band top and 0.64 eV below the conduction-band bottom.", "Counting from the valence-band top, the study from r²SCAN+rVV10's energies, in the same gap, has (0/−1) at 1.95 eV; (−1/−2) at 2.43 eV; (−2/−3) at 3.23 eV.", "At a charge of +1, with two unpaired electrons and 74% of the atoms' spin on one Mn, it has 6 O at 1.81 to 2.03 Å, where Te had 4 O at 1.90 to 2.26 Å, and one O atom has moved 1.1 Å towards the defect's site. At a charge of 0, with three unpaired electrons and 94% of the atoms' spin on one Mn, it has 6 O at 1.79 to 2.09 Å, where Te had 4 O at 1.90 to 2.26 Å, and one O atom has moved 1.0 Å towards the defect's site. At a charge of −1, with four unpaired electrons and 95% of the atoms' spin on one Mn, it has 5 O at 1.88 to 2.05 Å, where Te had 4 O at 1.90 to 2.26 Å, and lies 0.3 Å off the site, and one O atom has moved 0.8 Å towards the defect's site. At a charge of −2, with three unpaired electrons and 93% of the atoms' spin on one Mn, it has 6 O at 1.82 to 2.13 Å, where Te had 4 O at 1.90 to 2.26 Å, and lies 0.4 Å off the site, and 2 O atoms have moved 1.0 to 1.1 Å towards the defect's site. At a charge of −3, with two unpaired electrons and 86% of the atoms' spin on one Mn, it has 5 O at 1.60 to 1.99 Å, where Te had 4 O at 1.90 to 2.26 Å, and lies 0.8 Å off the site, and 2 O atoms have moved 1.3 to 1.5 Å off their sites.", "At a charge of −3, HSE06 leaves a force of 1.0 eV/Å, net of any in the perfect cell, on an atom, so that state might gain up to some tenths of an eV by relaxing.", "In the study in r²SCAN, the last hole at a charge of +1 is bound hardly more deeply, if at all, than one that traps itself in the perfect crystal, which gains 0.43 eV with its self-interaction avoided. So it may belong or pass to the host, and that charge may not be stable. In the study in r²SCAN, the last electron at a charge of −3 is bound hardly more deeply, if at all, than one that traps itself in the perfect crystal, which gains 1.56 eV with its self-interaction avoided. So it may belong or pass to the host, and that charge may not be stable. HSE06 often makes so wide a gap too narrow, by a few tenths of an eV or, in the widest, by over 2 eV, so levels may lie further from one edge or both than is given, and one just inside the true gap may be missed."]}, "run_times": {"this_property": ["Our DFT code, r²SCAN single point, 2 runs (20 atoms): 11 s (45 k-points) and 34 s (144 k-points) on 4 vCPUs (Intel Xeon).", "Our DFT code, r²SCAN single point with band energies, 2 runs (20 atoms, 45 k-points): 14 s (bands at 47 k-points) and 17 s (bands at 64 k-points) on 16 vCPUs (AMD EPYC).", "Our DFT code, r²SCAN single point with band energies, 2 runs (20 atoms): 16 s (72 k-points, bands at 4 k-points) and 23 s (45 k-points, bands at 10 k-points) on 4 vCPUs (AMD EPYC).", "Our DFT code, HSE06 single point with band energies (20 atoms, 24 k-points, bands at 4 k-points): 1.8 min on 16 vCPUs (AMD EPYC).", "Our DFT code, r²SCAN DFPT Γ-point phonons, permittivity and Born charges with their ground state (20 atoms, 45 k-points, further k-points of its own for the field's response): 56 s on 16 vCPUs (AMD EPYC).", "pydefect, finite-size charge corrections, 49 runs: 2 to 3 s each on 4 vCPUs, summing to 2.0 min.", "Its runs, timed or not, include those on the perfect crystal, and the semilocal search for the defect's structures."]}}